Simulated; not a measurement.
{"formula": "KTlSiF6", "space_group": "P312", "property": "band gap", "method": {"name": "HSE06, without phonons or spin–orbit coupling, but for the values that name the coupling", "program": "dft", "known_error": "In our tests on ten halides of Tl or Pb, HSE06 without spin–orbit coupling missed the measured gap by 0.3 eV on average, either way."}, "notes": ["The change that spin–orbit coupling makes to the gap is from HSE06 made self-consistent with it.", "In our tests on five halides of Tl or Pb, HSE06's gap with the coupling was 0.4 to 1.0 eV narrower than the measured one."], "structure": {"cell": {"a": 6.036, "c": 5.075}, "sites": [["K", "1a", 0, 0, 0], ["Tl", "1d", "1/3", "2/3", 0.5], ["Si", "1e", "2/3", "1/3", 0], ["F", "6l", 0.4367, 0.102, 0.8075]], "relaxed_in": "r²SCAN", "starting_structure": "a calculated one from the Alexandria database"}, "values": {"band_gap_eV": 6.74, "gap_type": "direct", "valence_top_at": "A", "conduction_bottom_at": "A", "least_direct_gap_eV": 6.74, "band_gap_with_spin_orbit_eV": 6.42, "least_direct_gap_with_spin_orbit_eV": 6.42}, "ground_state": {"method": "r²SCAN", "program": "dft", "energy_above_hull_meV_per_atom": 66, "band_gap_eV": 5.86, "band_gap_with_spin_orbit_eV": 5.51, "magnetic_order": "none"}, "run_times": {"this_property": ["HSE06 single point with band energies (9 atoms, 36 k-points, bands at 3 k-points): 16 s on 16 vCPUs (AMD EPYC).", "HSE06 single point (9 atoms, 36 k-points): 8 s on 16 vCPUs (Intel Xeon).", "HSE06+SOC single point (9 atoms, 36 k-points): 71 s on 16 vCPUs (Intel Xeon).", "Together these used 25 vCPU-minutes."]}}